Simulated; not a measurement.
{"formula": "C10H8N2O8Se2V2", "space_group": "P-1", "property": "magnetic ordering temperature, exchange couplings and magnons", "method": {"name": "r²SCAN+rVV10 fit to collinear orders' energies, with a classical Monte Carlo", "program": "The DFT code and UppASD 6.0.2", "known_error": "On insulators in our tests, it came within a quarter of the measured ordering temperature for 8 of 17, and was mostly too high."}, "notes": ["The couplings are from the energies of collinear orders, with the relaxed crystal held. 39 runs were made, in cells of up to 128 atoms. The k-meshes have 8 to 16 points.", "The magnons are from linear spin-wave theory without anisotropy.", "The Curie–Weiss temperature is much rougher than an ordering temperature, and can have the wrong sign where couplings compete.", "A coupling's neighbours are the number of such pairs that an atom of its first site has, on average.", "With the same couplings, quantum spins S would have mean-field and Curie–Weiss temperatures (S + 1)/S times as large as these classical ones.", "An element's sites are numbered as they come in the structure.", "The remaining notes are on the crystal's structure and ground state.", "Without a U, the gap in r²SCAN+rVV10 of a compound with moments on an open d shell can be several times too narrow.", "r²SCAN+rVV10 can choose the wrong magnetic order, or give one to a crystal that really has none."], "structure": {"cell": {"a": 7.048, "b": 10.835, "c": 10.909, "alpha": 115.17, "beta": 106.62, "gamma": 93.54}, "sites": [["N", "2i", 0.0134, 0.3064, 0.1138], ["N", "2i", 0.0319, 0.804, 0.5731], ["H", "2i", 0.0429, 0.4045, 0.5774], ["H", "2i", 0.1028, 0.8951, 0.9362], ["H", "2i", 0.1355, 1.0095, 0.7279], ["H", "2i", 0.1559, 0.5074, 0.1788], ["H", "2i", 0.2266, 0.0616, 0.178], ["H", "2i", 0.2843, 0.544, 0.528], ["H", "2i", 0.472, 0.9786, 0.8431], ["H", "2i", 0.4962, 0.4801, 0.2892], ["V", "2i", 0.2594, 0.1738, 0.5334], ["V", "2i", 0.2687, 0.6784, 0.0094], ["C", "2i", 0.035, 0.1839, 0.1137], ["C", "2i", 0.0738, 0.676, 0.5186], ["C", "2i", 0.1754, 0.9084, 0.6876], ["C", "2i", 0.1788, 0.4094, 0.1787], ["C", "2i", 0.2196, 0.16, 0.1753], ["C", "2i", 0.2567, 0.6483, 0.5776], ["C", "2i", 0.3637, 0.8894, 0.7508], ["C", "2i", 0.3693, 0.3933, 0.2418], ["C", "2i", 0.3931, 0.2659, 0.2399], ["C", "2i", 0.4077, 0.7571, 0.6962], ["O", "2i", 0.1631, 0.231, 0.6942], ["O", "2i", 0.1646, 0.7536, 0.1656], ["O", "2i", 0.1953, 0.9968, 0.3651], ["O", "2i", 0.1978, 0.4909, 0.8555], ["O", "2i", 0.3893, 0.2974, 0.5307], ["O", "2i", 0.4098, 0.79, 0.9969], ["O", "2i", 0.4725, 0.1036, 0.6363], ["O", "2i", 0.4723, 0.6144, 0.126], ["Se", "2i", 0.2858, 0.3509, 0.8697], ["Se", "2i", 0.2848, 0.8487, 0.3491]], "relaxed_in": "r²SCAN+rVV10", "starting_structure": "a measured one from the Crystallography Open Database"}, "values": {"neel_temperature_K": 5.4, "mean_field_temperature_K": 11, "curie_weiss_temperature_K": -9.6, "model_keeps_the_order": true, "magnon_bandwidth_meV": 6.5, "fastest_magnon_speed_km_per_s": 3.0, "slowest_magnon_speed_km_per_s": 0.53, "mean_spins_with_what_they_induce_μB": {"V1": 1.0, "V2": 1.0}, "chief_couplings": [{"pair": "V1–V2", "distance_Å": 4.64, "neighbours": 1, "spins": "parallel", "J_meV": 0.22}, {"pair": "V1–V2", "distance_Å": 5.7, "neighbours": 1, "spins": "opposed", "J_meV": -0.38}, {"pair": "V1–V2", "distance_Å": 5.97, "neighbours": 1, "spins": "opposed", "J_meV": -0.36}, {"pair": "V1–V2", "distance_Å": 6.77, "neighbours": 1, "spins": "parallel", "J_meV": -0.09}, {"pair": "V1–V2", "distance_Å": 6.91, "neighbours": 1, "spins": "opposed", "J_meV": 0.01}, {"pair": "V1–V2", "distance_Å": 8.21, "neighbours": 1, "spins": "opposed", "J_meV": -0.58}, {"pair": "V1–V2", "distance_Å": 8.42, "neighbours": 1, "spins": "parallel", "J_meV": -0.02}, {"pair": "V1–V2", "distance_Å": 8.91, "neighbours": 1, "spins": "parallel", "J_meV": 0.0}, {"pair": "V1–V1", "distance_Å": 4.75, "neighbours": 1, "spins": "opposed", "J_meV": -0.15}, {"pair": "V1–V1", "distance_Å": 5.18, "neighbours": 1, "spins": "opposed", "J_meV": -1.46}, {"pair": "V1–V1", "distance_Å": 7.05, "neighbours": 2, "spins": "parallel", "J_meV": 0.02}, {"pair": "V1–V1", "distance_Å": 9.01, "neighbours": 1, "spins": "opposed", "J_meV": -0.03}, {"pair": "V2–V2", "distance_Å": 5.14, "neighbours": 1, "spins": "opposed", "J_meV": -0.02}, {"pair": "V2–V2", "distance_Å": 5.18, "neighbours": 1, "spins": "opposed", "J_meV": -1.02}, {"pair": "V2–V2", "distance_Å": 7.05, "neighbours": 2, "spins": "parallel", "J_meV": 0.04}, {"pair": "V2–V2", "distance_Å": 7.62, "neighbours": 1, "spins": "parallel", "J_meV": 0.01}, {"pair": "V2–V2", "distance_Å": 9.36, "neighbours": 1, "spins": "opposed", "J_meV": -0.04}]}, "ground_state": {"method": "r²SCAN+rVV10", "program": "dft", "energy_above_hull_meV_per_atom": 292, "magnetic_order": "antiferromagnetic"}, "notes_on_the_results": {"notes": ["They are fitted to E = −Σ J e·e over pairs of unit vectors, so a positive J favours parallel spins. There are 22 couplings, out to 9.4 Å, which take in those of longer bonds. Of the couplings, 5 are too small to tell from none, and taken as none. The fit misses the energies by 0.00 meV per spin, where those energies span 2.7 meV per spin.", "All of one atom's couplings add up to: V1 +3.11, V2 +2.58 meV. In such a sum each counts as positive where it favours this order. In the model, parallel spins lie 2.7 meV per spin above this order, with the structure held.", "In the model this order is stable against every small turn, so no spiral, canting or other order lies lower."]}, "run_times": {"this_property": ["r²SCAN+rVV10 single point, 39 runs (spin-polarised): from 20 s (64 atoms, 16 k-points) to 52 s (128 atoms, 8 k-points) on 16 vCPUs (AMD EPYC), summing to 21 min.", "UppASD, classical Heisenberg Monte Carlo temperature scan with the model's ground state and spin waves (8 spins and 54 couplings per cell, supercells of some thousands of spins): 47 s on 16 vCPUs (AMD EPYC).", "Together these used 5.9 vCPU-hours."]}}